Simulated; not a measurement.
{"formula": "Mn3Pd7Cu2", "space_group": "Fmmm", "property": "magnetic ground state among collinear orders", "method": {"name": "r²SCAN", "program": "dft", "known_error": "On metals of V to Ni other than oxides and halides in our tests, it told rightly whether a magnet has a net moment or is an antiferromagnet in 82 of 96, made strong magnets' net moments 14% too large on average, and gave moments to 13 of 22 that have no magnetic order. Its competing phases and elements may have used any of our builds. Put on one zero, their energies agreed within 0.13 meV per atom in nine of ten, but about one magnetic run in fifty ended in another state."}, "notes": ["The moments are spins alone, and a site's is that within a sphere whose radius is about 0.4 of its atom's shortest bond.", "A label such as Mn1 counts that element's sites, in the structure's order.", "Plain r²SCAN's moments in the antiferromagnetic metals that we tested were about right where the measured ones are large, but 1 to 2 μB too high where those are about 2 μB or less. Plain r²SCAN also gives moments, small or large, to many metals that have no magnetic order."], "caution": "Some of these results are doubtful; see the notes after them.", "structure": {"cell": {"a": 5.657, "b": 7.151, "c": 17.047}, "sites": [["Mn", "4a", 0, 0, 0], ["Mn", "8i", 0, 0, 0.3329], ["Pd", "4b", 0, 0, 0.5], ["Pd", "8f", 0.25, 0.25, 0.25], ["Pd", "16j", 0.25, 0.25, 0.0865], ["Cu", "8i", 0, 0, 0.1676]], "relaxed_in": "r²SCAN", "starting_structure": "a calculated one from the Alexandria database"}, "values": {"magnetic_order": "antiferromagnetic", "kind_of_order_is_decided_in_this_method": true, "net_moment_μB_per_formula_unit": 0.0, "site_moments_μB": {"Mn1": [4.2, -4.2], "Mn2": [4.12, -4.12], "Pd2": [0.05, -0.05], "Pd3": [0.03, -0.03]}, "list_of_orders": [{"order": "the ground state's order (spins opposed in half of the Mn2–Mn2 pairs at 4.00 Å, half of the Mn1–Mn2 pairs at 4.02 Å, half of the Mn2–Mn2 pairs at 4.56 Å and all of the Mn1–Mn2 pairs at 5.67 Å)", "energy_meV_per_magnetic_atom": -52}, {"order": "spins opposed in half of the Mn2–Mn2 pairs at 4.00 Å, half of the Mn1–Mn2 pairs at 4.02 Å, half of the Mn2–Mn2 pairs at 4.56 Å and none of the Mn1–Mn2 pairs at 5.67 Å", "energy_meV_per_magnetic_atom": -49}, {"order": "spins opposed in all of the Mn2–Mn2 pairs at 4.00 Å, none of the Mn1–Mn2 pairs at 4.02 Å, 2/3 of the Mn2–Mn2 pairs at 4.56 Å and all of the Mn1–Mn2 pairs at 5.67 Å", "energy_meV_per_magnetic_atom": -48}, {"order": "parallel spins", "energy_meV_per_magnetic_atom": 0}]}, "ground_state": {"method": "r²SCAN", "program": "dft", "energy_above_hull_meV_per_atom": 31}, "notes_on_the_results": {"notes": ["By their coarse meshes of k-points, the list's energies can be several meV off.", "Spins are opposed in half of the Mn2–Mn2 pairs at 4.00 Å and in half of the Mn1–Mn2 pairs at 4.01 Å. The spins form alternating (111) layers, 1.4 Å apart.", "This is the lowest state found from 11 collinear starts. The list's distances and energies, per Mn, are from rougher runs with fewer k-points, on the structure relaxed from parallel spins. With the two compared states relaxed and with the full k-points, this state lies 53 meV per Mn below parallel spins. The list leaves out further states, from −42 up.", "By our own fit to the orders' energies, the couplings compete. So a non-collinear order, which this search leaves out, may be lower."]}}